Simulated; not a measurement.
{"formula": "AgCdInSe3", "space_group": "Cm", "property": "point defect", "of": {"defect": "Ag vacancy"}, "method": {"name": "HSE06 supercell at one k-point, with the atoms held where r²SCAN+rVV10 left them after a search in PBEsol, and corrected for its size", "program": "VASP 6.6.1, with our DFT code for the band gap and the permittivities, and pydefect 0.10.1 for the correction", "known_error": "This sort of defect wasn't checked systematically, but donors' levels deeper than 0.1 eV were 0.3 eV from measured ones on average, and anion vacancies' 0.5 eV."}, "notes": ["The remaining notes are on the crystal's structure and ground state.", "r²SCAN+rVV10 puts Cu's and Ag's filled d levels too high, so such a compound's gap is typically 0.6 to 1.1 eV too narrow, and can close."], "caution": "Some of these results are doubtful; see the notes after them.", "values": {"host_band_gap_eV": 0.74, "stable_charges": [0, -1], "further_charges_may_be_stable": true, "transition_levels": [{"charges": "0/-1", "above_valence_band_eV": null, "below_conduction_band_eV": null}]}, "structure": {"cell": {"a": 14.222, "b": 4.262, "c": 6.125, "beta": 115.62}, "sites": [["Ag", "2a", 0, 0, 0], ["Cd", "2a", 0.3344, 0, 0.3319], ["In", "2a", 0.6626, 0, 0.6458], ["Se", "2a", 0.1652, 0, 0.9042], ["Se", "2a", 0.4988, 0, 0.2459], ["Se", "2a", 0.831, 0, 0.5826]], "relaxed_in": "r²SCAN+rVV10", "starting_structure": "a calculated one, made by putting other elements into a structure from the Materials Project or the Crystallography Open Database and relaxing it with the learned potential PET-OMat"}, "ground_state": {"method": "r²SCAN+rVV10", "program": "our DFT code", "energy_above_hull_meV_per_atom": 14, "magnetic_order": "none"}, "notes_on_the_results": {"notes": ["Charges from +1 to −1 were calculated, in a supercell of 48 atoms whose images lie 10.5 Å apart. There, at one mean-value k-point, away from Γ, VASP relaxed six defect structures with PBEsol, and then, with r²SCAN+rVV10, the best at each charge that the defect held. A relaxation stops, often at its first step in the second functional, once it is predicted to gain under 4 meV more in the first or 8 meV in the second, and that gain is counted. One that runs out of steps may have up to 50 meV left. The size correction (after Kumagai and Oba) uses a static permittivity of 10.0 to 11.1 by axis, from our DFT code's perturbation theory with r²SCAN. That functional gives this crystal a direct gap of only 0.22 eV, so the permittivity is a rough one, from a coarse k-mesh that avoids the points of high symmetry.", "VASP then ran HSE06 on two of the defect's structures and on the perfect cell, with the atoms held. Those are the states that were stable in r²SCAN or might become so, and the hybrid hasn't tested any other charge. The valence-band top is the perfect cell's highest level, moved by r²SCAN's step from its k-point to the true top, and the gap of 0.7 eV is HSE06's by our DFT code.", "As the Fermi level rises through the gap, the defect's charge goes from 0 to −1. (0/−1) isn't settled: at a charge of 0, the search for a trapped hole found only one that has at most a quarter of its orbital on any one atom, and whose depth this method can't give. It isn't known whether the defect can turn positive.", "Counting from the valence-band top, the study from r²SCAN+rVV10's energies, in the same gap, has (0/−1) not settled.", "At a charge of −1, its 4 nearest Se (at first 2.61 to 2.66 Å away) move about 0.2 Å inwards.", "These further numbers aren't settled. By HSE06's own states, at 0 and −1, (0/−1) lies 0.13 eV inside the valence band. The energy of a hole in a wide orbital depends on the cell. At its one k-point, the perfect crystal's highest filled level lies 0.38 eV below the valence-band top, and the hole gains up to 0.10 eV by exchange with itself."]}, "run_times": {"this_property": ["Our DFT code, r²SCAN single point, 2 runs (6 atoms): 9 s (60 k-points) and 12 s (243 k-points) on 4 vCPUs.", "Our DFT code, r²SCAN single point with band energies, 4 runs (6 atoms, 135 k-points): from 10 s (bands at 5 k-points) to 32 s (bands at 205 k-points) on 4 vCPUs, summing to 80 s.", "Our DFT code, HSE06 single point with band energies, 2 runs (6 atoms, 135 k-points): 2.5 min (bands at 1 k-point) and 3.6 min (bands at 5 k-points) on 16 vCPUs (AMD EPYC).", "Our DFT code, HSE06 single point (6 atoms, 135 k-points): 2.6 min on 16 vCPUs (AMD EPYC).", "Our DFT code, r²SCAN DFPT permittivity and Born charges with their ground state (6 atoms, 48 k-points): 3.6 min on 4 vCPUs (AMD EPYC).", "Our DFT code, r²SCAN DFPT Γ-point phonons with their ground state (6 atoms, 48 k-points): 4.3 min on 16 vCPUs (AMD EPYC).", "pydefect, finite-size charge corrections, 12 runs: 2 to 3 s each on 4 vCPUs, summing to 29 s.", "Its runs, timed or not, include those on the perfect crystal, and the semilocal search for the defect's structures."]}}